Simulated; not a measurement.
{"material": "amorphous Si₈₈Ti₁₂ oxide", "family": "silicate glasses and oxynitrides", "design": {"base": "Si", "second": "Ti", "second_percent": 12, "third": null, "third_percent": 0, "fourth": null, "fourth_percent": 0, "nitrogen": 0}, "nominal_atomic_percent": {"O": 66.67, "Si": 29.33, "Ti": 4.0}, "method": "One cell of this glass, which learned potentials quenched from the melt and DFT then relaxed. One cell's values scatter about the glass's. Springs kept the hot anions from pairing. So fast a quench leaves more disorder than a real glass has, and the composition may really crystallise or unmix. VASP then calculated the cells in r²SCAN+rVV10 at one k-point, without spin. A cell counts as relaxed if no force is over 0.15 eV/Å. A learned potential proposes how the ions follow a strain or a field, and directions in which it slides are pinned. That can leave one cell's modulus a fifth too high. The moduli are Voigt's averages, an upper bound. Neighbours are counted within 1.32 times the cation's usual distance to its three nearest anions, and their means are over the cations. The mean bond length averages each kind of bond's median. The formation energy is from the elements' crystals and molecules, whose runs had their own cutoff and k-meshes, with no correction. The electrons' responses are plain r²SCAN's. The spectrum is of independent electrons on a finer mesh, with the empty bands raised by HSE06's shift. Tauc's line is fitted where α is 30,000 to 100,000 per cm, and no gap is given where it ends well below the cells' lowest transitions. The index is at 633 nm, from ε∞ in a finite field, with that spectrum's dispersion.", "check_against_measurements": {"summary": "Against measurements on dense films and bulk glasses of oxides and oxynitrides, this method's mean error, and its root-mean-square error in a change, were: density 1% low and 5% (45 cases); Young's modulus 18% low and 21% (29 cases); index 1% high and 3% (34 cases); dielectric constant κ 3% low and 37% (76 cases); Tauc gap 13% low and 23% (31 cases, and 1 with no value). Over amorphous materials of all sorts, they were 1% high and 2% for 50 bond lengths, and 1% high and 13% for 53 coordination numbers. No formation energy or thermal conductivity was compared.", "properties": {"density": {"bar": "met", "least_change_taken_as_resolved": "12%"}, "Young's modulus": {"bar": "missed, with an error in a change of 21% (23% among films), against a bar of 11% and 64% for predicting no change", "least_change_taken_as_resolved": "26%"}, "refractive index": {"bar": "missed, with an error in a change of 4.1% among films, against a bar of 3.5% and 19% for predicting no change", "least_change_taken_as_resolved": "7%"}, "dielectric constant κ": {"bar": "missed, with an error in a change of 37% (45% among films), against a bar of 15% and 90% for predicting no change", "least_change_taken_as_resolved": "45%"}, "Tauc gap": {"bar": "missed, with an error in a change of 23%, against a bar of 9% and 39% for predicting no change", "least_change_taken_as_resolved": "26%"}, "mean bond length": {"bar": "missed, with an error in a change of 2.7% among films, against a bar of 2% and 22% for predicting no change", "least_change_taken_as_resolved": "4%"}, "mean coordination number": {"bar": "missed, with an error in a change of 13% (15% among films), against a bar of 10% and 69% for predicting no change", "least_change_taken_as_resolved": "17%"}}}, "atoms_in_the_cell": {"O": 66, "Si": 29, "Ti": 4}, "density_g_per_cm3": 2.537, "youngs_modulus_gpa": 79.252, "mean_coordination": 4.061, "mean_bond_length_angstrom": 1.651, "formation_energy_ev_per_atom": -2.992, "static_dielectric_constant": 5.218, "refractive_index": 1.585, "tauc_gap_ev": 4.851, "bulk_modulus_gpa": 51.916, "shear_modulus_gpa": 31.813, "electronic_dielectric_constant": 2.467, "hse06_gap_between_levels_at_gamma_ev": 5.181, "failures": [], "structure_from_the_learned_potential": {"cubic_cell_side_angstrom": 11.07, "positions_angstrom": {"O": [[6.201, 3.445, 6.629], [3.882, 8.82, 10.107], [5.571, 2.802, 0.461], [7.682, 2.769, 8.596], [0.171, 3.826, 0.717], [5.798, 9.516, 3.021], [1.417, 7.26, 3.264], [1.65, 10.245, 6.496], [5.544, 4.308, 8.947], [2.463, 3.233, 9.505], [5.488, 8.01, 0.973], [4.759, 3.099, 4.585], [7.986, 10.633, 4.052], [6.246, 5.218, 1.166], [2.644, 9.292, 4.349], [3.455, 9.517, 1.608], [1.102, 0.341, 4.144], [5.755, 0.616, 4.501], [9.431, 10.507, 6.476], [5.614, 6.88, 9.638], [3.454, 3.715, 6.739], [8.159, 6.477, 5.638], [6.903, 10.442, 6.471], [6.518, 0.804, 2.022], [0.022, 1.622, 2.128], [10.209, 6.462, 4.096], [8.777, 4.651, 0.714], [0.942, 7.644, 9.03], [7.903, 5.882, 3.013], [0.619, 1.527, 10.486], [9.669, 3.407, 6.963], [10.57, 5.84, 10.16], [9.916, 3.462, 9.624], [4.089, 5.088, 10.792], [3.718, 6.046, 8.078], [4.998, 5.549, 5.767], [4.473, 10.251, 7.659], [10.644, 2.324, 4.729], [1.402, 9.725, 10.774], [10.104, 8.318, 2.225], [5.038, 7.967, 6.682], [8.181, 7.145, 0.767], [0.891, 5.213, 7.935], [2.683, 0.47, 9.182], [1.808, 2.923, 3.541], [3.963, 4.02, 2.117], [3.802, 1.416, 3.035], [4.52, 0.398, 0.193], [3.551, 1.085, 5.814], [8.261, 9.72, 0.63], [4.091, 7.494, 3.2], [1.3, 2.075, 7.74], [6.363, 9.323, 9.801], [2.85, 6.946, 5.56], [7.019, 0.723, 10.605], [7.501, 7.995, 7.645], [0.054, 9.009, 4.587], [8.459, 10.278, 9.005], [10.986, 9.969, 8.614], [7.679, 5.331, 7.932], [8.278, 1.638, 5.613], [9.838, 1.222, 8.337], [9.841, 6.767, 7.745], [10.187, 8.464, 10.664], [2.332, 2.288, 1.084], [8.836, 4.138, 4.617]], "Si": [[4.839, 3.957, 5.929], [0.383, 8.967, 9.799], [4.673, 5.592, 9.359], [0.73, 2.317, 0.837], [10.954, 7.779, 3.52], [4.97, 4.267, 0.854], [0.617, 1.789, 3.651], [2.752, 7.694, 4.097], [7.588, 10.314, 10.342], [4.433, 1.503, 4.534], [10.091, 4.476, 10.854], [9.694, 10.725, 8.07], [7.76, 5.714, 1.415], [8.782, 5.735, 4.354], [8.3, 6.665, 7.244], [5.853, 1.207, 0.578], [4.681, 8.664, 2.232], [3.037, 2.736, 2.47], [0.02, 6.349, 8.696], [4.118, 6.666, 6.553], [9.212, 8.393, 0.862], [8.146, 0.009, 5.625], [6.54, 10.912, 3.319], [9.33, 2.865, 5.468], [5.338, 8.224, 10.464], [9.283, 2.705, 8.379], [1.72, 1.762, 9.313], [1.307, 10.017, 4.927], [6.807, 3.983, 8.018]], "Ti": [[2.033, 3.809, 7.834], [3.041, 0.085, 7.273], [6.104, 9.206, 7.487], [3.163, 10.207, 11.004]]}}, "structure_relaxed_by_dft": {"cubic_cell_side_angstrom": 11.052, "positions_angstrom": {"O": [[6.19, 3.434, 6.622], [3.855, 8.813, 10.098], [5.553, 2.8, 0.451], [7.661, 2.759, 8.599], [0.183, 3.81, 0.722], [5.801, 9.492, 3.023], [1.415, 7.25, 3.249], [1.66, 10.213, 6.507], [5.521, 4.302, 8.938], [2.454, 3.223, 9.47], [5.477, 7.994, 0.968], [4.751, 3.091, 4.568], [7.992, 10.609, 4.034], [6.231, 5.216, 1.137], [2.654, 9.275, 4.35], [3.452, 9.506, 1.624], [1.115, 0.345, 4.164], [5.76, 0.617, 4.488], [9.434, 10.493, 6.452], [5.593, 6.875, 9.611], [3.452, 3.698, 6.725], [8.14, 6.478, 5.641], [6.898, 10.422, 6.457], [6.515, 0.798, 2.003], [0.026, 1.598, 2.129], [10.181, 6.455, 4.087], [8.77, 4.651, 0.723], [0.965, 7.642, 9.019], [7.864, 5.887, 3.011], [0.606, 1.514, 10.463], [9.643, 3.404, 6.957], [10.574, 5.836, 10.156], [9.901, 3.463, 9.614], [4.057, 5.091, 10.777], [3.705, 6.041, 8.057], [4.993, 5.542, 5.756], [4.499, 10.227, 7.691], [10.618, 2.322, 4.721], [1.395, 9.731, 10.772], [10.088, 8.312, 2.216], [5.025, 7.963, 6.668], [8.166, 7.141, 0.754], [0.89, 5.212, 7.923], [2.677, 0.476, 9.143], [1.807, 2.915, 3.534], [3.955, 4.008, 2.115], [3.794, 1.394, 3.028], [4.528, 0.387, 0.175], [3.555, 1.073, 5.812], [8.244, 9.714, 0.62], [4.091, 7.469, 3.198], [1.242, 2.098, 7.724], [6.344, 9.311, 9.783], [2.835, 6.928, 5.551], [7.015, 0.733, 10.561], [7.492, 7.979, 7.661], [0.06, 8.995, 4.587], [8.44, 10.243, 8.967], [10.984, 9.966, 8.599], [7.665, 5.32, 7.935], [8.254, 1.635, 5.604], [9.814, 1.218, 8.34], [9.831, 6.765, 7.747], [10.171, 8.457, 10.635], [2.335, 2.26, 1.075], [8.804, 4.14, 4.615]], "Si": [[4.835, 3.95, 5.913], [0.394, 8.963, 9.784], [4.648, 5.587, 9.343], [0.729, 2.296, 0.836], [10.933, 7.768, 3.514], [4.951, 4.265, 0.845], [0.616, 1.781, 3.654], [2.748, 7.674, 4.089], [7.575, 10.301, 10.307], [4.431, 1.493, 4.526], [10.085, 4.474, 10.847], [9.686, 10.706, 8.049], [7.741, 5.715, 1.41], [8.75, 5.736, 4.349], [8.291, 6.651, 7.248], [5.853, 1.21, 0.561], [4.68, 8.642, 2.236], [3.035, 2.719, 2.464], [0.032, 6.351, 8.691], [4.109, 6.659, 6.539], [9.198, 8.388, 0.853], [8.14, 0.006, 5.608], [6.543, 10.893, 3.305], [9.305, 2.867, 5.46], [5.312, 8.216, 10.443], [9.261, 2.702, 8.375], [1.698, 1.756, 9.282], [1.316, 9.996, 4.933], [6.789, 3.972, 8.015]], "Ti": [[2.019, 3.803, 7.802], [3.067, 0.06, 7.268], [6.109, 9.184, 7.481], [3.154, 10.2, 11.013]]}}, "run_times": ["melt and quench on the learned potential PET-MAD-S 1.6 (with VASP's single points, to correct its pressure), 6 runs (99 atoms): 4,666 to 8,478 s each on 4 vCPUs (AMD EPYC).", "r²SCAN+rVV10 relaxation in VASP, 6 runs (99 atoms): 265 to 2,709 s each on 16 vCPUs (AMD EPYC, Intel Xeon).", "r²SCAN response to a field in VASP, 4 runs (99 atoms): 759 to 1,898 s each on 16 vCPUs (AMD EPYC, Intel Xeon).", "r²SCAN response to a field in VASP (again, by damped steps, as the Born charges had missed their sum rule), 4 runs (99 atoms): 1,557 to 2,260 s each on 16 vCPUs (AMD EPYC, Intel Xeon).", "r²SCAN+rVV10 force constants in VASP, 4 runs (99 atoms): 568 to 784 s each on 16 vCPUs (AMD EPYC, Intel Xeon).", "r²SCAN+rVV10 elastic constants in VASP, 6 runs (99 atoms): 838 to 3,822 s each on 16 vCPUs (AMD EPYC, Intel Xeon).", "HSE06 levels in VASP, 4 runs (99 atoms): 162 to 326 s each on 16 vCPUs (AMD EPYC, Intel Xeon).", "r²SCAN optical spectrum in VASP, 4 runs (99 atoms): 366 to 592 s each on 16 vCPUs (AMD EPYC, Intel Xeon)."]}